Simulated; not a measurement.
{"formula": "Cs2AuBr7", "space_group": "I4/mmm", "property": "Mössbauer parameters", "of": {"nucleus": "197Au"}, "method": {"name": "r²SCAN+rVV10", "program": "dft", "known_error": "Those of linear gold(I) were 11 to 38% too small, and those of square-planar gold(III) up to 1.9 mm/s off, most of all where the measured one is near zero."}, "notes": ["Spin–orbit coupling is left out, which can move the gradients at and beside Au. In our tests it moved some heavy elements' by next to nothing, and Bi's in Bi₂Se₃ by over half.", "The remaining notes are on the crystal's structure and ground state.", "In our tests on compounds of Rh, Ir, Pd, Pt or Au with oxygen or a halogen, the gap in r²SCAN+rVV10 was typically 30 to 50% narrower than HSE06's, which may itself be too wide."], "values": {"sites": {"Au": {"isomer_shift_mm_per_s": null, "quadrupole_splitting_mm_per_s": 0.53, "Vzz_1e21_V_per_m2": 4.98, "asymmetry": 0, "Vzz_axis": "along c"}}}, "structure": {"cell": {"a": 7.983, "c": 11.236}, "sites": [["Cs", "4d", 0, 0.5, 0.25], ["Au", "2a", 0, 0, 0], ["Br", "2b", 0, 0, 0.5], ["Br", "4e", 0, 0, 0.2727], ["Br", "8h", 0.2181, 0.2181, 0]], "relaxed_in": "r²SCAN+rVV10", "starting_structure": "a calculated one from the Alexandria database"}, "ground_state": {"method": "r²SCAN+rVV10", "program": "dft", "energy_above_hull_meV_per_atom": 2, "magnetic_order": "none"}, "notes_on_the_results": {"notes": ["The parameters are for atoms at rest. Velocities are for the γ ray of 77.3 keV. The splitting has the sign of eQVzz, for the ground level's tabulated quadrupole moment Q of +547 mb (Stone, IAEA, INDC(NDS)-0833, 2021).", "At Au the isomer shift comes out as +0.49 mm/s.", "By Löwdin's projections in the DFT code, Au's d orbitals hold 9.37 electrons, and dxy + dx²−y² − (dxz + dyz)/2 − dz² is −0.43, with z along the axis of Vzz. These counts move charge from anions to cations, so they compare only between sites with like neighbours, and to about 0.03 electron. A positive imbalance makes Vzz more positive, but uneven p orbitals, which aren't counted, often outweigh it.", "The isomer shift is against a source in Pt, from the density at the nucleus by a straight line that is fitted to the measured shifts of 12 sites. It misses those by nearly a fifth of their range, so the shift isn't given as a value."]}, "run_times": {"this_property": ["r²SCAN+rVV10 single point with electric field gradients (10 atoms, 5×5×5 k-mesh): 25 s on 4 vCPUs (Intel Xeon).", "r²SCAN+rVV10 single point (10 atoms, 5×5×5 k-mesh): 16 s on 4 vCPUs (AMD EPYC).", "Together these used 2.7 vCPU-minutes."]}}